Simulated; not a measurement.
{"formula": "K2MnIn2O6", "space_group": "C2/m", "property": "relaxed structure and formation energy", "method": {"name": "r²SCAN+U (U = 1.7 eV on Mn)", "program": "dft", "known_error": "On oxides and halides with a U in our tests, it missed measured formation enthalpies by 0.03 eV per atom and volumes by 1% on average. Its competing phases and elements may have used any of our builds. Put on one zero, their energies agreed within 0.13 meV per atom in nine of ten, but about one magnetic run in fifty ended in another state."}, "notes": ["A learned potential took the relaxation's first steps, and DFT finished it. No distortion of lower symmetry was looked for, except any that an order of spins or orbitals brings, so the crystal may be unstable against one.", "The hull is built from a list of measured and predicted phases of these elements, in the same method. Most of those were relaxed by a learned potential and then loosely by DFT, which in a few left the potential's cell as it was.", "The energies of the metals with a U, and of O₂, F₂ and Cl₂, each have a shift that is fitted to measured formation enthalpies.", "A label such as O1 counts that element's sites, in the structure's order.", "The formation energy is relative to bcc K, Mn's fitted energy, tetragonal In and O₂'s fitted energy.", "Our list of phases has no other structure of this formula, so none was compared.", "Its gap is called direct or indirect in the zone of the magnetic cell, which is twice as large as the crystal's primitive cell and folds its bands.", "In our tests on oxides, the gap in r²SCAN with a U missed measured ones by 0.5 eV on average, and was about as often too wide as too narrow.", "r²SCAN+U can choose the wrong magnetic order, or give one to a crystal that really has none."], "structure": {"cell": {"a": 5.483, "b": 9.397, "c": 6.471, "beta": 106.35}, "sites": [["K", "4g", 0, 0.1679, 0], ["Mn", "2c", 0, 0, 0.5], ["In", "4h", 0, 0.3348, 0.5], ["O", "4i", 0.2407, 0, 0.3298], ["O", "8j", 0.2065, 0.1516, 0.6712]], "relaxed_in": "r²SCAN+U (U = 1.7 eV on Mn)", "before_relaxation": {"source": "a calculated one from the Alexandria database", "space_group": "C2/m", "cell": {"a": 5.571, "b": 9.544, "c": 6.557, "beta": 106.38}, "sites": [["K", "4g", 0, 0.1674, 0], ["Mn", "2c", 0, 0, 0.5], ["In", "4h", 0, 0.3348, 0.5], ["O", "4i", 0.2418, 0, 0.3292], ["O", "8j", 0.2071, 0.1523, 0.6723]]}}, "values": {"formation_energy_eV_per_atom": -1.891, "energy_above_hull_meV_per_atom": 25, "band_gap_eV": 2.66, "gap_is_direct": false, "least_direct_gap_eV": 2.78, "density_g_per_cm3": 4.76, "volume_Å3_per_atom": 14.54, "magnetic_order": "antiferromagnetic", "kind_of_order_is_decided_in_this_method": true, "net_moment_μB_per_formula_unit": 0.0, "dimensions_of_bonding": 3, "is_polar": false, "nearest_neighbours_Å": {"Mn–O": 1.94, "In–O": 2.18, "K–O": 2.68}, "neighbours": {"K": "6 O (4 at 2.68 and 2 at 2.84 Å)", "Mn": "6 O (2 at 1.94 and 4 at 1.96 Å) [MnO₆ octahedron, angles 87 to 93°]", "In": "6 O (4 at 2.18 and 2 at 2.20 Å) [InO₆ octahedron, angles 75 to 100°]", "O1": "1 Mn at 1.94 Å, 2 In at 2.18 Å and 2 K at 2.68 Å", "O2": "1 Mn at 1.96 Å, 2 In at 2.18 and 2.20 Å and 2 K at 2.68 and 2.84 Å"}, "shortest_distances_of_other_pairs_Å": {"In–In": 3.1, "K–K": 3.15, "Mn–In": 3.15, "K–In": 3.6, "K–Mn": 3.6}, "lowest_mixture_of_other_formulas": [{"formula": "KInO2", "space_group": "R-3m", "share_of_atoms": 0.485, "formation_energy_eV_per_atom": -1.89, "structure_is_from": "the Materials Project"}, {"formula": "K2Mn3O7", "space_group": "P-1", "share_of_atoms": 0.364, "formation_energy_eV_per_atom": -1.939, "structure_is_by_analogy": true}, {"formula": "In2O3", "space_group": "Ia-3", "share_of_atoms": 0.151, "formation_energy_eV_per_atom": -1.94, "structure_is_from": "the Materials Project"}], "energy_above_that_mixture_meV_per_atom": 25}, "notes_on_the_results": {"notes": ["Through its 6 O, Mn shares edges with 6 In. Through its 6 O, In shares edges with 3 Mn and 3 In. That count leaves out K.", "Occupations of the d shells' natural orbitals, out of 1 for each spin, with U = 1.7 eV on Mn: Mn, majority 0.99 × 3, 0.52 × 2 and minority 0.32, 0.31, 0.10 × 2, 0.09."]}, "run_times": {"relaxation_and_ground_state": ["The learned potential PET-OMat, first guess at the structure, which DFT may not use (11 atoms): 9 s on 4 vCPUs (AMD EPYC).", "r²SCAN+U single point, 10 runs: from 9 s (11 atoms, 45 k-points, light settings) to 22 s (11 atoms, 63 k-points, spin-polarised) on 4 vCPUs (Intel Xeon), summing to 2.1 min.", "r²SCAN+U single point, 5 runs (spin-polarised): from 7 s (22 atoms, 24 k-points, light settings) to 24 s (11 atoms, 240 k-points) on 16 vCPUs (Intel Xeon), summing to 84 s.", "r²SCAN+U relaxation (11 atoms, 63 k-points, spin-polarised, 5 steps): 10 s on 16 vCPUs (Intel Xeon).", "r²SCAN+U single point with band energies, 2 runs (22 atoms, 120 k-points, spin-polarised): 37 s (bands at 95 k-points) and 39 s (bands at 40 k-points) on 16 vCPUs (Intel Xeon).", "Together these used 54 vCPU-minutes."]}}